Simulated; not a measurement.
{"formula": "TaSe2", "space_group": "P-1", "property": "orbital make-up of the electronic states", "method": {"name": "r²SCAN+rVV10, with Löwdin's projections of the states", "program": "our DFT code", "known_error": "In our tests on 61 crystals, our DFT code and VASP agreed within 0.05 eV on a centre and 1 point on a share nine times in ten, but another choice of orbitals often changes a share by 10 to 60% of itself, and typically moves a centre by 0.1 eV, or by 0.3 for an early metal's d and 0.7 for a metal's p."}, "notes": ["Our DFT code projects the states on free atoms' orbitals, made orthogonal by Löwdin's method, and our own script averages over energy, so counts and shares are approximate.", "A shell's centre is the mean energy of the middle 80% of its filled states, over all its element's atoms, and its marks are the means around their 10% and 90% points. Its count includes its share of the bonds, so a formally empty shell has one too.", "Energies are from the Fermi level, and states are counted down to −17 eV. A shell may have gaps between its marks, so its centre is a mean and needn't be a level. Weight in a distant band can pull a mark far out, and the centre too.", "Densities of states are of both spins, and are converged to about 5%, except beside narrow peaks and in dips. Those at the Fermi level are averaged over about 0.1 eV, so beside a steep edge they take in its tail.", "The rest of the states lies in shells that aren't named, such as most elements' outer s, or in no orbital, as between the atoms. Most metals' empty p shells aren't projected on, so their neighbours' counts and shares take in part of that weight.", "These states are calculated without spin–orbit coupling, which would split Se 4p and Ta 5d.", "The remaining notes are on the crystal's structure and ground state.", "A crystal with this formula and space group has been made, but this one began from another, predicted structure, and needn't have the same arrangement of atoms."], "caution": "The crystal's structure or ground state is in some doubt; see the notes after the results.", "values": {"filled_shells": {"Ta 5d": {"electrons_per_atom": 3.9, "centre_eV": null, "lower_mark_eV": null, "upper_mark_eV": -0.5}, "Se 4p": {"electrons_per_atom": 4.3, "centre_eV": -3.63, "lower_mark_eV": -5.7, "upper_mark_eV": -1.6}}, "states_at_the_fermi_level_per_eV_per_atom": 0.28, "mean_states_per_eV_per_atom_in_ranges_from_the_fermi_level": {"−1.5 to 0 eV": 0.35, "−0.3 to 0 eV": 0.29, "0 to 0.3 eV": 0.36, "0 to 1.5 eV": 0.43}, "shares_at_the_fermi_level_percent": {"Ta 5d": 71, "Se 4p": 25, "the rest": 4}, "states_at_the_fermi_level_per_eV_per_atom_of_its_element": {"Ta 5d": 0.59, "Se 4p": 0.11}}, "structure": {"cell": {"a": 6.047, "b": 7.214, "c": 8.7, "alpha": 109.43, "beta": 109.73, "gamma": 90.72}, "sites": [["Ta", "1a", 0, 0, 0], ["Ta", "2i", 0.1831, 0.3688, 0.3691], ["Ta", "2i", 0.4103, 0.8188, 0.8184], ["Se", "2i", 0.0913, 0.7425, 0.5015], ["Se", "2i", 0.1269, 0.6441, 0.9135], ["Se", "2i", 0.2758, 0.1622, 0.8907], ["Se", "2i", 0.3208, 0.0337, 0.3038], ["Se", "2i", 0.4928, 0.5444, 0.3055]], "relaxed_in": "r²SCAN+rVV10", "starting_structure": "a calculated one from the Alexandria database"}, "ground_state": {"method": "r²SCAN+rVV10", "program": "our DFT code", "energy_above_hull_meV_per_atom": 21, "magnetic_order": "ferromagnetic", "kind_of_order_is_decided_in_this_method": false}, "notes_on_the_results": {"notes": ["Part of Ta 5d lies far down, among the s bands, which pull its lower mark down to −9.2 eV, and can pull its centre too, which comes out at −3.46 eV, so neither is given as a value.", "Within 1.5 eV of the Fermi level the density of states, per eV and atom and averaged over about 0.1 eV, is highest (0.65) at the upper end of that range. Within 1.5 eV of the Fermi level it is lowest (0.26) at +1.15 eV.", "The remaining notes are on the crystal's structure and ground state.", "The crystal lies 21 meV per atom above another structure of this formula, a measured one (COD 2310532) in space group P6_3/mmc.", "The magnetic order is undecided, since the lowest states are too close to rank with confidence. DFT often gives a metal weak moments that the real one lacks, so this one's may not be real."]}, "run_times": {"this_property": ["Our DFT code, r²SCAN+rVV10 single point with density of states (15 atoms, 210 k-points, 1,080-point k-mesh for the density of states, spin-polarised): 4.5 min on 16 vCPUs (AMD EPYC)."]}}